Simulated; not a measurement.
{"formula": "SrMg3In", "space_group": "P2_1/m", "property": "electric field gradients and quadrupole couplings", "method": {"name": "r²SCAN", "program": "dft", "known_error": "In our tests on 74 crystals, 83 quadrupole couplings of various elements lay typically 10% from the measured ones, and within 25% four times in five, though small ones can be far off."}, "notes": ["The gradients are for atoms at rest. Vzz is the tensor's principal value of largest size. A coupling is the size of eQVzz/h, for the isotope's tabulated quadrupole moment Q (Stone, IAEA, INDC(NDS)-0833, 2021). A site's number counts its element's sites in the structure's order.", "Spin–orbit coupling is left out, which can move the gradients at and beside In. In our tests it moved some heavy elements' by next to nothing, and Bi's in Bi₂Se₃ by over half."], "caution": "Some of these results are doubtful; see the notes after them.", "structure": {"cell": {"a": 7.782, "b": 4.713, "c": 8.125, "beta": 106.49}, "sites": [["Sr", "2e", 0.1944, 0.25, 0.1778], ["Mg", "2e", 0.0831, 0.25, 0.6369], ["Mg", "2e", 0.6642, 0.25, 0.477], ["Mg", "2e", 0.6731, 0.25, 0.1108], ["In", "2e", 0.4742, 0.25, 0.7443]], "relaxed_in": "r²SCAN", "starting_structure": "a calculated one from the Alexandria database"}, "values": {"sites": {"Sr": {"Vzz_1e21_V_per_m2": 3.33, "asymmetry": 0.11, "isotope": "87Sr", "quadrupole_coupling_size_MHz": 24.6, "highest_NQR_line_MHz": 4.09}, "Mg1": {"Vzz_1e21_V_per_m2": -1.28, "asymmetry": 0.12, "isotope": "25Mg", "quadrupole_coupling_size_MHz": 6.18, "highest_NQR_line_MHz": 1.85}, "Mg2": {"Vzz_1e21_V_per_m2": -0.47, "asymmetry": 0.43, "isotope": "25Mg", "quadrupole_coupling_size_MHz": 2.28, "highest_NQR_line_MHz": 0.66}, "Mg3": {"Vzz_1e21_V_per_m2": -0.66, "asymmetry": 0.72, "isotope": "25Mg", "quadrupole_coupling_size_MHz": 3.17, "highest_NQR_line_MHz": 0.878}, "In": {"Vzz_1e21_V_per_m2": -4.54, "asymmetry": 0.79, "Vzz_axis": "along b", "isotope": "115In", "quadrupole_coupling_size_MHz": 84.8, "highest_NQR_line_MHz": 13.4}}}, "ground_state": {"method": "r²SCAN", "program": "dft", "energy_above_hull_meV_per_atom": 61, "magnetic_order": "none"}, "notes_on_the_results": {"notes": ["By Löwdin's projections, In's p orbital along the axis of Vzz holds 1.24 electrons, and the two across it 1.19 each on average. These counts move charge from anions to cations, so they compare only between sites with like neighbours, and to about 0.03 electron. In our tests an imbalance of under 0.2 electron followed the gradient poorly.", "At Sr, Mg1, Mg2 and Mg3, a coarser mesh of k-points may change the gradient by up to a quarter, or by 0.04 × 10²¹ V/m² where it is small."]}, "run_times": {"this_property": ["r²SCAN single point with electric field gradients, 2 runs (10 atoms): 15 s (686 k-points) and 23 s (1,400 k-points) on 16 vCPUs (AMD EPYC).", "r²SCAN single point (10 atoms, 320 k-points): 17 s on 16 vCPUs (Intel Xeon).", "Together these used 15 vCPU-minutes."]}}